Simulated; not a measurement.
{"formula": "Zr4N", "space_group": "Cmce", "property": "surface energy and work function", "of": {"face": "(0 1 0)", "termination": "Zr, with Zr at 1.08 Å and N at 1.91 Å beneath it as cut"}, "method": {"name": "r²SCAN on a slab", "program": "dft", "known_error": "In our r²SCAN tests, work functions were 0.2 eV too low on average and up to 0.7 (37 faces of 16 crystals), and five elements' mean surface energies within 21% of measurement; compounds' are untested."}, "notes": ["The surface stress is rough: in our test on one face of a metal, it went from 0.8 to 1.9 N/m with the mesh and the thickness.", "The cut breaks 35.3 Zr–Zr (3.25 to 3.40 Å) bonds per nm², for the two new faces together.", "The slab is bare and stoichiometric. A learned potential (PET-OMat) chose its cut and starting positions, from which r²SCAN relaxed it. A reconstruction may have been missed, and no other thickness was tried."], "structure": {"cell": {"a": 6.465, "b": 11.485, "c": 5.259}, "sites": [["Zr", "8e", 0.25, 0.0726, 0.25], ["Zr", "8f", 0, 0.1668, 0.77], ["N", "4a", 0, 0, 0]], "relaxed_in": "r²SCAN", "starting_structure": "a calculated one from the Alexandria database", "slab": {"atoms": 30, "thickness_A": 17.2, "surface_cell": {"a": 5.26, "b": 6.46, "gamma": 90.0}}}, "values": {"surface_energy_J_per_m2": 1.71, "work_function_eV": 3.35, "tensile_surface_stress_averaged_over_directions_N_per_m": 0.9, "outer_atoms_move_out_from_slab_middle_A": {"Zr": -0.09}}, "ground_state": {"method": "r²SCAN", "program": "dft", "energy_above_hull_meV_per_atom": 0, "magnetic_order": "none"}, "run_times": {"this_property": ["The learned potential PET-OMat, first guess at the structure, which DFT may not use (10 atoms): 14 s on 4 vCPUs (AMD EPYC).", "The learned potential PET-OMat, screening and relaxations of candidate slabs, 3 runs (at most 112 atoms): from 30 s (1 face) to 6.9 min (12 faces) on 16 vCPUs (AMD EPYC), summing to 8.4 min.", "r²SCAN relaxation in a fixed cell (30 atoms, 42 k-points, cell with vacuum, 5 steps): 65 s on 4 vCPUs (Intel Xeon 6975P-C).", "r²SCAN relaxation in a fixed cell, 4 runs (cell with vacuum): from 45 s (30 atoms, 36 k-points, 5 steps) to 2.8 min (60 atoms, 25 k-points, 8 steps) on 16 vCPUs (AMD EPYC), summing to 7.5 min.", "r²SCAN single point, 2 runs: 56 s (30 atoms, 99 k-points, cell with vacuum) and 81 s (20 atoms, 588 k-points) on 4 vCPUs (AMD EPYC).", "r²SCAN single point, 7 runs: from 13 s (10 atoms, 1,053 k-points) to 2.1 min (60 atoms, 49 k-points, cell with vacuum) on 16 vCPUs (AMD EPYC), summing to 6.8 min.", "r²SCAN single point (10 atoms, 1,188 k-points): 60 s on 4 vCPUs (Intel Xeon 6975P-C).", "Together these used 6.4 vCPU-hours.", "These runs were for 5 cuts of its faces together."]}}